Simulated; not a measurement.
{"formula": "NaUBr6", "space_group": "C2/c", "property": "magnetic ground state among collinear orders", "method": {"name": "r²SCAN+rVV10", "program": "dft", "known_error": "On compounds of Ce, Yb and the actinides in our tests, it told rightly whether a magnet has a net moment or is an antiferromagnet in 29 of 41, and gave moments to 30 of 43 that have no magnetic order. Its competing phases and elements may have used any of our builds. Put on one zero, their energies agreed within 0.13 meV per atom in nine of ten, but about one magnetic run in fifty ended in another state."}, "notes": ["The moments are spins alone, and a site's is that within a sphere whose radius is about 0.4 of its atom's shortest bond.", "A label such as Br1 counts that element's sites, in the structure's order.", "The values with spin–orbit coupling rest on a further run, with no atom moved and the spins started along c. All the others leave it out. A small change in an actinide's spin doesn't show that the coupling matters little.", "A partly filled 5f shell has several states in r²SCAN, and a calculation can end in one that is up to 0.1 eV per atom above the lowest, with another gap and another ranking of the magnetic orders.", "The moments on uranium are the spins alone, without the orbital moment, which opposes the spin and is usually as large or larger. The real moments on uranium, and their order, may be quite different, or they may vanish.", "r²SCAN puts the filled 5f levels of uranium too high and the empty ones too low, so the real gap may be much wider than r²SCAN's, as it was by 1.5 to 2 eV in our tests of three dioxides.", "With spin–orbit coupling a gap in r²SCAN+rVV10 is usually too narrow, so it needn't be nearer the real one than the gap without."], "caution": "Some of these results are doubtful; see the notes after them.", "values": {"magnetic_order": "antiferromagnetic", "kind_of_order_is_decided_in_this_method": true, "net_moment_μB_per_formula_unit": 0.0, "site_moments_μB": {"U": [1.2, -1.2], "Br1": [0.04, -0.04], "Br2": [0.05, -0.05], "Br3": [0.04, -0.04]}, "with_spin_orbit": {"sizes_of_spin_moments_μB": {"U": 1.1}}, "without_it_on_the_same_k_points": {"sizes_of_spin_moments_μB": {"U": 1.2}}, "list_of_orders": [{"order": "the ground state's order (spins opposed in all of the U–U pairs at 6.71 Å and none at 7.02 Å)", "energy_meV_per_magnetic_atom": -0.5}, {"order": "spins opposed in none of the U–U pairs at 6.71 Å and all at 7.02 Å", "energy_meV_per_magnetic_atom": -0.4}, {"order": "spins opposed in half of the U–U pairs at 6.71 Å and half at 7.02 Å", "energy_meV_per_magnetic_atom": -0.4}, {"order": "spins opposed in none of the U–U pairs at 6.71 Å and half at 7.02 Å", "energy_meV_per_magnetic_atom": -0.3}, {"order": "parallel spins", "energy_meV_per_magnetic_atom": 0}]}, "structure": {"cell": {"a": 7.055, "b": 12.137, "c": 12.81, "beta": 100.75}, "sites": [["Na", "4e", 0, 0.0825, 0.25], ["U", "4e", 0, 0.417, 0.25], ["Br", "8f", 0.1186, 0.2627, 0.1254], ["Br", "8f", 0.1113, 0.4245, 0.6282], ["Br", "8f", 0.1484, 0.0855, 0.6237]], "relaxed_in": "r²SCAN+rVV10", "starting_structure": "a guess, made by putting other elements into another crystal's structure, and relaxing or resizing it with learned potentials"}, "ground_state": {"method": "r²SCAN+rVV10", "program": "dft", "energy_above_hull_meV_per_atom": 0}, "notes_on_the_results": {"notes": ["By their coarse meshes of k-points, the list's energies can be several meV off.", "The lowest orders that were compared lie within 1 meV per magnetic atom of each other, so in this method the crystal would order only below about 10 K, if at all, unless other pairs of spins couple more strongly.", "Spins are opposed in all of the U–U pairs at 6.71 Å and in none at 7.02 Å. The spins form alternating (001) layers, 6.3 Å apart. With its spins parallel, the net moment is 1.00 μB per formula unit, which counts the spin outside the spheres too.", "This is the lowest state found from 15 collinear starts. The list's distances and energies, per U, are from rougher runs with fewer k-points, on the structure relaxed from parallel spins. With the full k-points, and relaxed only where that promised a gain, this state lies 0.5 meV per U below parallel spins. Relaxing this order promised next to no gain, so its structure is the one to which the parallel start relaxed. The list leaves out further states, from −0.3 up."]}}